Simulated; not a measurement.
{"formula": "VW5Cr4", "space_group": "P4/mmm", "property": "plasma frequency and Fermi velocity", "method": {"name": "r²SCAN", "program": "The DFT code and BoltzTraP2 26.3.1", "known_error": "In our tests on 28 metals, its plasma frequencies missed the measured ones by 13% in the median and were mostly too high, most of all in the magnets Fe and FeSn, at 1.7 and 2.6 times the measured."}, "notes": ["BoltzTraP2 interpolated the bands from 2480 irreducible k-points. The sums over the Fermi surface are at 300 K, without spin–orbit coupling. The plasma frequency is Drude's, unscreened. All electrons are taken to have one mean free path λ, which isn't calculated. Correlations that make electrons heavier are left out.", "The remaining notes are on the crystal's structure and ground state.", "r²SCAN puts the magnetic metals Cr, Fe and Co too low in energy beside many of their compounds, so one that has been made can seem unstable, most of all where that element is among its competing phases."], "structure": {"cell": {"a": 3.019, "c": 15.146}, "sites": [["V", "1a", 0, 0, 0], ["W", "1d", 0.5, 0.5, 0.5], ["W", "2h", 0.5, 0.5, 0.1031], ["W", "2h", 0.5, 0.5, 0.3016], ["Cr", "2g", 0, 0, 0.2018], ["Cr", "2g", 0, 0, 0.4006]], "relaxed_in": "r²SCAN", "starting_structure": "a calculated one from the Alexandria database"}, "values": {"plasma_frequency_eV": 4.75, "rms_fermi_velocity_1e5_m_per_s": 4.8, "resistivity_times_mean_free_path_1e-16_ohm_m2": 11.6, "lowest_plasma_frequency_eV": 4.23, "highest_plasma_frequency_eV": 4.99, "resistivity_times_mean_free_path_along_best_axis_1e-16_ohm_m2": 10.8, "resistivity_times_mean_free_path_along_worst_axis_1e-16_ohm_m2": 13.6}, "ground_state": {"method": "r²SCAN", "program": "dft", "energy_above_hull_meV_per_atom": 136, "magnetic_order": "none"}, "notes_on_the_results": {"notes": ["The plasma frequency is 4.99 eV in the ab plane and 4.23 along c, with a root mean square of 4.75. On their own k-mesh, these sums have 0.52 states per eV and atom at the Fermi level.", "The resistivity times λ is 10.8 × 10⁻¹⁶ Ω m² in the ab plane and 13.6 along c, with a harmonic mean of 11.6."]}, "run_times": {"this_property": ["r²SCAN single point with band energies (10 atoms, 324 k-points, bands at 70 k-points): 18 s on 4 vCPUs (AMD EPYC).", "r²SCAN single point with band energies, 10 runs (10 atoms, 324 k-points): from 8 s (bands at 144 k-points) to 22 s (bands at 904 k-points) on 16 vCPUs (AMD EPYC), summing to 2.5 min.", "BoltzTraP2, band interpolation and Boltzmann transport, 5 runs (10 atoms, 11 bands): from 6 s (70 irreducible k-points) to 58 s (2,480 irreducible k-points) on 4 vCPUs, summing to 90 s.", "Together these used 46 vCPU-minutes."]}}